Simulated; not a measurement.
{"formula": "BaSr7", "space_group": "P-6m2", "property": "Bader charges", "method": {"name": "r²SCAN, with Bader's analysis of the density", "program": "our DFT code", "known_error": "In our tests on over 100 crystals, our DFT code's and VASP's mean charges of an element differed by 0.01 e in the median, and by about 0.3 e at most, in perchlorates, where our DFT code's match a calculation with all the electrons."}, "notes": ["Sites are numbered by element in the order of the structure's list, and are given only where an element's atoms differ by 0.05 e or more.", "A Bader charge is not an oxidation state: in a salt it's usually smaller, and in an alloy it also counts how the atoms share the space.", "Our own script averages the atoms' charges, and gives any maximum of the density on a bond between two like atoms of a non-metal or metalloid to those atoms."], "caution": "Some of these results are doubtful; see the notes after them.", "values": {"mean_charges_e": null}, "structure": {"cell": {"a": 8.698, "c": 7.094}, "sites": [["Ba", "1a", 0, 0, 0], ["Sr", "1d", "1/3", "2/3", 0.5], ["Sr", "3j", 0.5005, 0.4995, 0], ["Sr", "3k", 0.8319, 0.1681, 0.5]], "relaxed_in": "r²SCAN", "starting_structure": "a calculated one from the Alexandria database"}, "ground_state": {"method": "r²SCAN", "program": "our DFT code", "energy_above_hull_meV_per_atom": 0, "magnetic_order": "ferromagnetic"}, "notes_on_the_results": {"notes": ["A run for this analysis departs from the ground state's: the energy differs by over 25 meV per atom and a moment differs by 0.63 μB. So one of the two isn't converged, or they are in different states. For that reason its figures, which follow, don't count as the crystal's values.", "Bader charges, in e, as each element's mean: Ba +0.39 and Sr −0.06.", "Where an element's atoms differ, their charges by site are: Sr1 +0.29, Sr2 −0.14 and Sr3 −0.09.", "The atoms' regions have mean volumes, in Å³, of: Ba 52.5 and Sr 58.9.", "The remaining notes are on the crystal's structure and ground state.", "DFT often gives a metal weak moments that the real one lacks, so this one's may not be real."]}, "run_times": {"this_property": ["Our DFT code, r²SCAN single point with Bader charges, 2 runs (8 atoms, 252 k-points, spin-polarised): 6.5 to 20 min each on 4 vCPUs."]}}